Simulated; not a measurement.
{"formula": "Ag2B2Se3S", "space_group": "C2", "property": "Seebeck coefficient against doping and temperature", "of": {"carriers": "electrons"}, "method": {"name": "Boltzmann equation at a constant relaxation time, on r²SCAN's bands with spin–orbit coupling", "program": "The DFT code and BoltzTraP2 26.3.1", "known_error": "In our only tests with gaps over 1 eV in r²SCAN, on three oxides and TiCoSb, whose gaps reach 2.2 eV, it fell short of all 14 measured coefficients, typically by a third."}, "notes": ["BoltzTraP2 interpolated the bands from 548 k-points that symmetry leaves distinct, and misses further points near the edges by about 2 meV.", "Each mass is that of one parabolic band with as many electrons and the same conductivity or Seebeck coefficient.", "The values without an axis are for grains of all orientations side by side. In so low a symmetry the axes are the conductivity's principal ones, which are found anew at each doping and temperature.", "While one sign of carrier conducts, the coefficient depends on how the relaxation time changes with energy, and not on its length. The second set of values has scattering in proportion to the density of states, which in doped crystals missed measurements by more, nearly always falling short, and sometimes had the wrong sign.", "Doping only moves the Fermi level in the static crystal's bands, which is crude at 10²¹ per cm³. Phonon drag and polarons are left out, and whether the crystal can be so doped or so heated isn't calculated.", "The remaining notes are on the crystal's structure and ground state.", "r²SCAN puts Cu's and Ag's filled d levels too high, so such a compound's gap is typically 0.6 to 1.1 eV too narrow, and can close."], "caution": "Some of these results are doubtful; see the notes after them.", "structure": {"cell": {"a": 10.327, "b": 5.816, "c": 5.63, "beta": 120.14}, "sites": [["Ag", "4c", 0.1112, 0, 0.8799], ["B", "4c", 0.1215, 0.4686, 0.3835], ["Se", "2a", 0, 0.6316, 0], ["Se", "4c", 0.2601, 0.2323, 0.3364], ["S", "2b", 0, 0.3084, 0.5]], "relaxed_in": "r²SCAN", "starting_structure": "a guess, made by putting other elements into a known structure and scaling its cell"}, "values": {"net_doping_per_cm3": [1e+18, 1e+19, 1e+20, 1e+21], "seebeck_coefficient_microvolt_per_K": {"300 K": [-346, -164, -50, null], "600 K": [-444, -252, -107, null], "900 K": [-521, -328, -173, -112]}, "seebeck_coefficient_with_scattering_by_density_of_states_microvolt_per_K": {"300 K": [-292, -118, -21, null], "600 K": [-382, -192, -44, null], "900 K": [-437, -243, -73, 24]}, "seebeck_coefficient_by_axis_microvolt_per_K": {"best conducting": {"300 K": [-346, -163, -51, null], "600 K": [-444, -252, -106, null], "900 K": [-519, -326, -169, -118]}, "second": {"300 K": [-348, -165, -50, null], "600 K": [-445, -253, -108, null], "900 K": [-524, -331, -179, -106]}, "third": {"300 K": [-346, -163, -49, null], "600 K": [-442, -251, -106, null], "900 K": [-520, -327, -173, -111]}}, "conductivity_over_relaxation_time_1e18_per_ohm_m_s": {"300 K": [0.086, 0.83, 6.9, null], "600 K": [0.078, 0.77, 6.6, null], "900 K": [0.07, 0.69, 6.1, 42]}, "conductivity_over_relaxation_time_by_axis_1e18_per_ohm_m_s": {"best conducting": {"300 K": [0.11, 1.1, 9.2, null], "600 K": [0.1, 1.0, 8.9, null], "900 K": [0.093, 0.91, 8.1, 53]}, "second": {"300 K": [0.074, 0.72, 6.1, null], "600 K": [0.068, 0.67, 5.8, null], "900 K": [0.062, 0.61, 5.5, 38]}, "third": {"300 K": [0.069, 0.67, 5.4, null], "600 K": [0.062, 0.61, 5.2, null], "900 K": [0.056, 0.55, 4.8, 33]}}, "fermi_level_above_the_conduction_band_bottom_eV": {"300 K": [-0.04, 0.04, 0.21, null], "600 K": [-0.14, -0.01, 0.2, null], "900 K": [-0.26, -0.08, 0.16, 0.47]}, "conductivity_mass_in_electron_masses": {"300 K": [0.33, 0.34, 0.41, null], "600 K": [0.36, 0.37, 0.42, null], "900 K": [0.4, 0.41, 0.46, 0.68]}, "seebeck_mass_in_electron_masses": {"300 K": [0.32, 0.32, 0.36, null], "600 K": [0.34, 0.34, 0.42, null], "900 K": [0.41, 0.42, 0.54, 1.4]}, "highest_power_factor_over_relaxation_time_1e10_W_per_m_K2_s": {"300 K": 9.5, "600 K": 31, "900 K": 53}, "doping_at_that_power_factor_per_cm3": {"300 K": 7e+20, "600 K": 9e+20, "900 K": 1e+21}, "seebeck_coefficient_at_that_power_factor_microvolt_per_K": {"300 K": -50, "600 K": -86, "900 K": -112}, "with_a_coefficient_of_at_least_100_microvolt_per_K": {"highest_power_factor_over_relaxation_time_1e10_W_per_m_K2_s": {"300 K": 2.3, "600 K": 8.0}, "doping_at_that_power_factor_per_cm3": {"300 K": 2e+19, "600 K": 1e+20}, "seebeck_coefficient_at_that_power_factor_microvolt_per_K": {"300 K": -135, "600 K": -101}}, "gap_of_these_bands_eV": 2.04}, "ground_state": {"method": "r²SCAN", "program": "dft", "energy_above_hull_meV_per_atom": 64, "magnetic_order": "none"}, "notes_on_the_results": {"notes": ["The bands have a gap of 2.04 eV, against a gap of 2.07 eV without spin–orbit coupling.", "Within 0.3 eV of their bottom, the conduction bands have minima at Γ (one valley).", "A null Seebeck coefficient at one doping is where the Fermi level would lie over 0.5 eV beyond the gap, which wasn't calculated.", "The highest power factor is sought among the dopings of 10¹⁷ to 10²¹ per cm³ that give the coefficient the carriers' own sign, and leave the Fermi level within 0.5 eV of the gap. At 300, 600 and 900 K it is still rising at one of those limits. At 300 and 600 K its coefficient is under 100 μV/K in size, so the carriers' own conduction of heat would leave a poor thermoelectric.", "The remaining notes are on the crystal's structure and ground state.", "The crystal's relaxation moved far from the starting structure."]}, "run_times": {"this_property": ["r²SCAN+SOC single point with band energies, 3 runs (8 atoms, 4×4×4 k-mesh): from 20 s (bands at 80 k-points) to 46 s (bands at 289 k-points) on 16 vCPUs (AMD EPYC), summing to 98 s.", "BoltzTraP2, band interpolation and Boltzmann transport (8 atoms, 12 bands, 548 irreducible k-points): 10 s on 4 vCPUs (AMD EPYC).", "BoltzTraP2, band interpolation and search for valleys (8 atoms, 12 bands, 548 irreducible k-points): 6 s on 4 vCPUs (AMD EPYC).", "Together these used 27 vCPU-minutes."]}}